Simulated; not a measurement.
{"subject": "A step of wet etching: the Si–N bond of Si(NHSiH₃)(NH₂)₂–NH₂, attacked in water by HO₂⁻, keeping its O–O bond, with 3 further water molecules", "context": "The cluster is a free molecule that stands for one site of silicon nitride, with no lattice to hold it. The etchant is met in the SC-1 clean. Clusters and etchants are crossed systematically, so this needn't be a workable etch, and one step's rate isn't a film's etch rate.", "cluster_smiles": "N[Si:1](N)(N[SiH3])[NH2:2]", "etchant_smiles": "[O-:3]O", "numbered_atoms": "1 is the centre, 2 leaves it, and 3 or an atom like it attacks. Protons on N, O, S and halogens are free to move, so the names are of the starting forms.", "total_charge": -1, "method": {"search": "A learned potential (OrbMol-v2), with a correction for the solvent that we fitted to DFT, searched at random for the complexes, intermediates and saddles, with protons passing directly or by way of the other molecules. It kept only paths on which the named etchant breaks the named bond, though a water may bind the centre too, and which leave the cluster's other bonds whole. So an attack by another of the molecules, on another bond or on a capping group may be faster. Most of that search ran on a quicker network that we taught to copy the potential, which then refined the lowest. All structures are closed shells, so no path by way of radicals, or of the solid's own electrons and holes, was searched.", "structures_and_vibrations": "B3LYP-D4 in PySCF, in a C-PCM continuum of water with SMD's radii (but at least 2 Å for metals), then converged the lowest candidates, followed each saddle downhill to both its ends by relaxations in short steps, and gave the vibrations, by differences of its forces. Its basis is def2-SVP on H to F, and def2-TZVP on heavier atoms without the main groups' f functions, with diffuse functions on N, chalcogens and halogens. Every structure, vibration and energy here is from DFT or beyond. ", "energies": "Final energies are single points by PySCF, in the def2-TZVPD basis with density fitting, in SMD's continuum of water at 25 °C, with SMD18's radii for Br and I and at least 2 Å for each metal. Elements past Kr have def2's scalar-relativistic core potentials, and there is no other relativity, no spin–orbit coupling and no counterpoise correction. The second continuum is C-PCM, with 1.2 times the van der Waals radii (1.32 Å for H, and at least 2.4 Å for metals) and no surface tensions. The values in a vacuum are on the same structures. There most ions with two or more negative charges don't bind their last electrons, which only the basis holds in. CCSD(T) is a composite estimate of its basis limit in a vacuum, with ωB97M-V's solvation energy added: Hartree–Fock in quadruple zeta, MP2's correlation extrapolated from triple and quadruple zeta (both by PySCF), and Psi4's DLPNO-CCSD(T) less its local MP2 in triple zeta, with its normal cut-offs, but for a tight one on pairs and looser ones on triples. The bases are jun-cc-pV(n+d)Z for H, B to F and Al to Cl, cc-pwCVnZ for the d block, and aug-cc-pwCVnZ less its highest diffuse shell for the heavier p block, with core potentials from Cu on. The d block's outer cores and the heavier p block's d shells are correlated, and other cores are frozen. On 14 small reactions of ours, the local approximation was 0.014 eV (0.6% of their mean size) from canonical CCSD(T) on average, and at most 0.04 eV (3%), and bound every complex a little too weakly.", "charges_and_bond_orders": "Charges, Wiberg's bond orders (both in intrinsic atomic orbitals) and frontier levels are ωB97M-V's in SMD. Atoms are numbered by their lines in that point's own structure, and angles are in degrees.", "free_energies": "A free energy adds to each method's energy the zero-point and thermal terms of a rigid rotor and harmonic oscillator, with Grimme's free-rotor entropy for soft modes, at 1 mol/L. Each state is the lowest arrangement that was found for it, with no symmetry number or entropy of conformers, so values are for one bond. Changes of conformer and of hydrogen bonds, the moves of protons away from an intermediate's centre or within the reactants' and products' complexes, and a metal's uptake of water are all taken to be fast.", "barriers_and_rates": "The barrier is the largest rise in free energy along the path, from the separate reactants, their complex, or any intermediate that is reached before that rise's top. B3LYP-D4, with estimated thermal terms, judges which minima off the path are so reached. But where such a minimum seemed deep enough to raise the barrier, and its way in lay within about 30 kJ/mol of that top, ωB97M-V at 25 °C settles it for all methods. Every method's barrier is along the path that is lowest by ωB97M-V, which needn't be its own lowest. Rates are Eyring's, with no tunnelling or recrossing. The continuum is that of pure water at 25 °C at every temperature, which is a rough stand-in for a hot or concentrated bath, and its own entropy is counted in the energy. Bringing molecules together costs a gas's entropy here, so a barrier from the separate reactants probably grows too fast with temperature, by roughly 15 kJ/mol in 100 K, and these rates give no reliable activation energy."}, "known_errors": "These calculations missed their check against measurements, in every method. On 31 measured rates of molecules in water, ωB97M-V's barriers are 13 kJ/mol (17%) off on average, which is over a hundredfold in rate. It orders 49 of 53 clearly different pairs of molecules' rates rightly, but its differences are about as far off as the measured ones are large. Against 19 etch rates of Si, Ge and their compounds, each taken as one site's barrier, it's 27 kJ/mol (30%) off, and orders only 16 of 21 clear pairs rightly, so it doesn't predict selectivities. Its 22 activation energies are 30 kJ/mol (51%) too low on average. No molecule tested an oxidation, fluoride's attack on Si, or any bond of Si or Ge but Si–O, and nothing tested HfO₂, ZrO₂, a low-k film or any III–V compound but AlN. For Si–N bonds, ωB97M-V's barriers are 38 kJ/mol (40%) too low on average against six etch rates of silicon nitride, and they wrongly make it faster than silica in dilute HF. In our own tests, three new searches in place of the one, with an earlier and less thorough way of following them up, moved 102 barriers by 4 kJ/mol (6%) on average, 13 of them by over 10, and by at most 26. Converging and vibrating the structures again in a triple-zeta basis on every atom moved 21 smaller cases' barriers by 1.2 kJ/mol (1.4%) on average, and by at most 4. The forces leave out the grid's response. Adding it, on a finer grid, moved 34 structures' free energies by 0.3 kJ/mol on average (0.4% of a typical barrier), and by at most 3.", "separate_reactants": {"about": "The zero of every level is the cluster alone at 1 mol/L, and the etchant together with its waters at 1 mol/L, each in the continuum. The etchant's waters are arranged as in a further search, for forms with fewer hydrogen bonds, whose softer vibrations lower the free energy. ", "cluster": {"centre": "Si2", "centre's_charge": 1.74, "centre's_neighbours": [{"atoms": "Si2–N4", "group": "NH₂, which leaves", "length_ang": 1.72, "bond_order": 0.81, "charge": -1.05, "hydrogen_bonds_accepted": 0}, {"atoms": "Si2–N1", "group": "NH₂", "length_ang": 1.723, "bond_order": 0.79, "charge": -1.05, "hydrogen_bonds_accepted": 0, "angle_from_the_leaving_atom": 123}, {"atoms": "Si2–N3", "group": "NH₂", "length_ang": 1.719, "bond_order": 0.81, "charge": -1.06, "hydrogen_bonds_accepted": 0, "angle_from_the_leaving_atom": 104}, {"atoms": "Si2–N5", "group": "NH(Si)", "length_ang": 1.733, "bond_order": 0.74, "charge": -1.2, "hydrogen_bonds_accepted": 0, "angle_from_the_leaving_atom": 104}], "highest_filled_eV": -9.282, "lowest_empty_eV": 0.824}, "etchant_with_its_waters": {"molecules": "HO₂⁻ + 3 H₂O", "highest_filled_eV": -8.871, "imaginary_modes_counted_as_real_per_cm": ["54i"]}}, "mechanism": "associative: the centre takes a new group, and the bond breaks afterwards", "lowest_path_found": [{"point": "the reactants' complex", "molecules": "Si₂H₁₀N₄ + HO₂⁻ + 3 H₂O", "free_energy_at_25_C_kJ_per_mol": {"ωB97M-V": 33.4, "PBE0-D3(BJ)": 26.5, "r²SCAN-D4": 24.4, "LC-ωPBE-D3(BJ)": 34.7}, "energy_without_thermal_terms_by_ωB97M-V_kJ_per_mol": -45.5, "centre": "Si2", "centre's_charge": 1.74, "centre's_neighbours": [{"atoms": "Si2–N6", "group": "NH₂, which leaves", "length_ang": 1.729, "bond_order": 0.78, "charge": -1.03, "hydrogen_bonds_accepted": 1}, {"atoms": "Si2–N1", "group": "NH₂", "length_ang": 1.738, "bond_order": 0.76, "charge": -1.01, "hydrogen_bonds_accepted": 1, "angle_from_the_leaving_atom": 103}, {"atoms": "Si2–N3", "group": "NH₂", "length_ang": 1.714, "bond_order": 0.83, "charge": -1.04, "hydrogen_bonds_accepted": 0, "angle_from_the_leaving_atom": 108}, {"atoms": "Si2–N4", "group": "NH(Si)", "length_ang": 1.728, "bond_order": 0.75, "charge": -1.19, "hydrogen_bonds_accepted": 1, "angle_from_the_leaving_atom": 116}]}, {"point": "saddle 1", "what": "Between the two ends of its descents, Si2–O7 forms.", "unstable_mode_per_cm": "129i", "that_mode_mostly_changes": ["Si2–O7"], "free_energy_at_25_C_kJ_per_mol": {"ωB97M-V": 52.3, "PBE0-D3(BJ)": 53.4, "r²SCAN-D4": 47.1, "LC-ωPBE-D3(BJ)": 56.7}, "energy_without_thermal_terms_by_ωB97M-V_kJ_per_mol": -22.9, "centre": "Si2", "centre's_charge": 1.71, "centre's_neighbours": [{"atoms": "Si2–N6", "group": "NH₂, which leaves", "length_ang": 1.748, "bond_order": 0.75, "charge": -1.02, "hydrogen_bonds_accepted": 1}, {"atoms": "Si2–N1", "group": "NH₂", "length_ang": 1.752, "bond_order": 0.73, "charge": -0.99, "hydrogen_bonds_accepted": 1, "angle_from_the_leaving_atom": 117}, {"atoms": "Si2–N3", "group": "NH₂", "length_ang": 1.754, "bond_order": 0.74, "charge": -1.05, "hydrogen_bonds_accepted": 0, "angle_from_the_leaving_atom": 102}, {"atoms": "Si2–N4", "group": "NH(Si)", "length_ang": 1.735, "bond_order": 0.74, "charge": -1.18, "hydrogen_bonds_accepted": 0, "angle_from_the_leaving_atom": 116}, {"atoms": "Si2–O7", "group": "O(O)", "length_ang": 2.42, "bond_order": 0.17, "charge": -0.56, "hydrogen_bonds_accepted": 2, "angle_from_the_leaving_atom": 78}]}, {"point": "intermediate 1", "what": "an adduct", "molecules": "Si₂H₁₁N₄O₂⁻ + 3 H₂O", "free_energy_at_25_C_kJ_per_mol": {"ωB97M-V": 48.6, "PBE0-D3(BJ)": 45.8, "r²SCAN-D4": 40.0}, "energy_without_thermal_terms_by_ωB97M-V_kJ_per_mol": -41.9, "centre": "Si2", "centre's_charge": 1.69, "centre's_neighbours": [{"atoms": "Si2–N6", "group": "NH₂, which leaves", "length_ang": 1.839, "bond_order": 0.61, "charge": -1.0, "hydrogen_bonds_accepted": 1}, {"atoms": "Si2–N1", "group": "NH₂", "length_ang": 1.78, "bond_order": 0.7, "charge": -0.99, "hydrogen_bonds_accepted": 1, "angle_from_the_leaving_atom": 92}, {"atoms": "Si2–N3", "group": "NH₂", "length_ang": 1.765, "bond_order": 0.73, "charge": -0.99, "hydrogen_bonds_accepted": 1, "angle_from_the_leaving_atom": 92}, {"atoms": "Si2–N4", "group": "NH(Si)", "length_ang": 1.768, "bond_order": 0.71, "charge": -1.18, "hydrogen_bonds_accepted": 0, "angle_from_the_leaving_atom": 97}, {"atoms": "Si2–O7", "group": "O(O)", "length_ang": 1.923, "bond_order": 0.41, "charge": -0.58, "hydrogen_bonds_accepted": 0, "angle_from_the_leaving_atom": 174}]}, {"point": "saddle 2", "what": "Between the two ends of its descents, H23 moves from O9 to N6.", "unstable_mode_per_cm": "1051i", "that_mode_mostly_changes": ["N6–H23", "O9–H23"], "free_energy_at_25_C_kJ_per_mol": {"ωB97M-V": 50.9, "PBE0-D3(BJ)": 45.1, "r²SCAN-D4": 37.0, "LC-ωPBE-D3(BJ)": 49.7}, "energy_without_thermal_terms_by_ωB97M-V_kJ_per_mol": -25.8, "centre": "Si2", "centre's_charge": 1.7, "centre's_neighbours": [{"atoms": "Si2–N6", "group": "NH₂, which leaves", "length_ang": 1.9, "bond_order": 0.53, "charge": -0.89, "hydrogen_bonds_accepted": 1}, {"atoms": "Si2–N1", "group": "NH₂", "length_ang": 1.763, "bond_order": 0.73, "charge": -1.0, "hydrogen_bonds_accepted": 1, "angle_from_the_leaving_atom": 91}, {"atoms": "Si2–N3", "group": "NH₂", "length_ang": 1.771, "bond_order": 0.71, "charge": -1.0, "hydrogen_bonds_accepted": 1, "angle_from_the_leaving_atom": 93}, {"atoms": "Si2–N4", "group": "NH(Si)", "length_ang": 1.76, "bond_order": 0.71, "charge": -1.17, "hydrogen_bonds_accepted": 0, "angle_from_the_leaving_atom": 91}, {"atoms": "Si2–O7", "group": "O(O)", "length_ang": 1.84, "bond_order": 0.47, "charge": -0.56, "hydrogen_bonds_accepted": 0, "angle_from_the_leaving_atom": 174}], "other_changing_bonds": [{"atoms": "N6–H23", "length_ang": 1.3, "bond_order": 0.44}, {"atoms": "O9–H23", "length_ang": 1.223, "bond_order": 0.43}]}, {"point": "intermediate 2", "what": "an adduct", "molecules": "Si₂H₁₁N₄O₂⁻ + 3 H₂O", "free_energy_at_25_C_kJ_per_mol": {"ωB97M-V": 23.9, "PBE0-D3(BJ)": 24.9, "r²SCAN-D4": 14.3, "LC-ωPBE-D3(BJ)": 27.0}, "energy_without_thermal_terms_by_ωB97M-V_kJ_per_mol": -59.1, "centre": "Si2", "centre's_charge": 1.71, "centre's_neighbours": [{"atoms": "Si2–N6", "group": "NH₃, which leaves", "length_ang": 2.095, "bond_order": 0.35, "charge": -0.77, "hydrogen_bonds_accepted": 0}, {"atoms": "Si2–N1", "group": "NH₂", "length_ang": 1.737, "bond_order": 0.79, "charge": -1.04, "hydrogen_bonds_accepted": 0, "angle_from_the_leaving_atom": 86}, {"atoms": "Si2–N3", "group": "NH₂", "length_ang": 1.765, "bond_order": 0.7, "charge": -1.0, "hydrogen_bonds_accepted": 1, "angle_from_the_leaving_atom": 87}, {"atoms": "Si2–N4", "group": "NH(Si)", "length_ang": 1.752, "bond_order": 0.72, "charge": -1.18, "hydrogen_bonds_accepted": 0, "angle_from_the_leaving_atom": 87}, {"atoms": "Si2–O8", "group": "O(O)", "length_ang": 1.748, "bond_order": 0.57, "charge": -0.62, "hydrogen_bonds_accepted": 0, "angle_from_the_leaving_atom": 175}]}, {"point": "saddle 3", "what": "Between the two ends of its descents, Si2–N6 breaks.", "unstable_mode_per_cm": "100i", "that_mode_mostly_changes": ["Si2–N6"], "free_energy_at_25_C_kJ_per_mol": {"ωB97M-V": 24.0, "PBE0-D3(BJ)": 28.6, "r²SCAN-D4": 18.7, "LC-ωPBE-D3(BJ)": 32.4}, "energy_without_thermal_terms_by_ωB97M-V_kJ_per_mol": -47.3, "centre": "Si2", "centre's_charge": 1.75, "centre's_neighbours": [{"atoms": "Si2–N6", "group": "NH₃, which leaves", "length_ang": 2.632, "bond_order": 0.15, "charge": -0.83, "hydrogen_bonds_accepted": 0}, {"atoms": "Si2–N1", "group": "NH₂", "length_ang": 1.723, "bond_order": 0.81, "charge": -1.04, "hydrogen_bonds_accepted": 0, "angle_from_the_leaving_atom": 79}, {"atoms": "Si2–N3", "group": "NH₂", "length_ang": 1.75, "bond_order": 0.72, "charge": -1.0, "hydrogen_bonds_accepted": 1, "angle_from_the_leaving_atom": 80}, {"atoms": "Si2–N4", "group": "NH(Si)", "length_ang": 1.731, "bond_order": 0.75, "charge": -1.18, "hydrogen_bonds_accepted": 0, "angle_from_the_leaving_atom": 80}, {"atoms": "Si2–O8", "group": "O(O)", "length_ang": 1.696, "bond_order": 0.65, "charge": -0.62, "hydrogen_bonds_accepted": 0, "angle_from_the_leaving_atom": 176}], "other_imaginary_modes_counted_as_real_per_cm": ["13i"]}, {"point": "the products' complex", "molecules": "Si₂H₈N₃O₂⁻ + NH₃ + 3 H₂O", "free_energy_at_25_C_kJ_per_mol": {"ωB97M-V": -8.7, "PBE0-D3(BJ)": -8.9, "r²SCAN-D4": -17.2, "LC-ωPBE-D3(BJ)": -2.8}, "energy_without_thermal_terms_by_ωB97M-V_kJ_per_mol": -76.2, "centre": "Si2", "centre's_charge": 1.79, "centre's_neighbours": [{"atoms": "Si2–N6", "group": "NH₃, which leaves", "length_ang": 3.903, "bond_order": 0, "charge": -0.85, "hydrogen_bonds_accepted": 1}, {"atoms": "Si2–N1", "group": "NH₂", "length_ang": 1.702, "bond_order": 0.83, "charge": -1.05, "hydrogen_bonds_accepted": 0}, {"atoms": "Si2–N3", "group": "NH₂", "length_ang": 1.73, "bond_order": 0.75, "charge": -1.03, "hydrogen_bonds_accepted": 1}, {"atoms": "Si2–N4", "group": "NH(Si)", "length_ang": 1.719, "bond_order": 0.77, "charge": -1.19, "hydrogen_bonds_accepted": 0}, {"atoms": "Si2–O7", "group": "O(O)", "length_ang": 1.667, "bond_order": 0.69, "charge": -0.62, "hydrogen_bonds_accepted": 1}]}], "barrier": {"at_25_C_kJ_per_mol": {"ωB97M-V": 52.3, "PBE0-D3(BJ)": 53.4, "r²SCAN-D4": 47.1, "LC-ωPBE-D3(BJ)": 56.7, "ωB97M-V in C-PCM": 57.6}, "range_over_the_methods_kJ_per_mol": 10.5, "that_range_as_percent_of_ωB97M-V's_barrier": 20, "by_ωB97M-V_it_runs": "from the separate reactants to saddle 1", "its_parts_by_ωB97M-V_kJ_per_mol": {"energy_in_a_vacuum": -69.1, "the_continuum": 46.2, "zero_point_energy": 14.4, "thermal_enthalpy": -5.2, "minus_T_times_entropy": 65.9}, "the_same_rise_by_the_structures'_B3LYP-D4_kJ_per_mol": 61.9}, "rates": [{"celsius": 25, "barrier_by_ωB97M-V_kJ_per_mol": 52.3, "log10_of_the_rate_per_second_with_1_mol_per_L_of_etchant": {"ωB97M-V": 3.6, "PBE0-D3(BJ)": 3.4, "r²SCAN-D4": 4.5, "LC-ωPBE-D3(BJ)": 2.9, "ωB97M-V in C-PCM": 2.7}, "log10_of_the_dilute_rate_constant_from_the_separate_reactants_by_ωB97M-V_L_per_mol_s": 3.6}, {"celsius": 80, "barrier_by_ωB97M-V_kJ_per_mol": 64.2, "log10_of_the_rate_per_second_with_1_mol_per_L_of_etchant": {"ωB97M-V": 3.4, "PBE0-D3(BJ)": 3.2, "r²SCAN-D4": 4.1, "LC-ωPBE-D3(BJ)": 2.7, "ωB97M-V in C-PCM": 2.4}}], "net_reaction": {"about": "That bond's reaction with the neutral reagent, between separate molecules in the continuum with no explicit water, each at 1 mol/L but for water, which is pure. Against eight measured equilibria, ωB97M-V's net reactions are 28 kJ/mol (109%) too favourable for the four in which HF replaces a borate's OH, and 6 (47%) off on average for the rest.", "smiles": "N[Si](N)(N)N[SiH3] + OO >> N + N[Si](N)(N[SiH3])OO", "free_energy_at_25_C_kJ_per_mol": {"ωB97M-V": -36.3, "PBE0-D3(BJ)": -32.9, "r²SCAN-D4": -40.9, "LC-ωPBE-D3(BJ)": -32.1, "CCSD(T)": -35.7}, "energy_without_thermal_terms_by_ωB97M-V_kJ_per_mol": -33.1}, "other_saddles_or_held_points": {"about": "These are the structures' own B3LYP-D4 energies, with no thermal terms, above the reactants' complex. None is on the paths above.", "list": [{"between": ["intermediate 1", "an adduct"], "is_a_saddle": true, "energy_kJ_per_mol": 34.1, "changing_bonds_ang": ["N–H 1.29", "O–H 1.24"]}]}, "starts_in_the_search": 9123, "series": ["Si–NH₂, with NH₂ or NHSiH₃ on the centre, in which what changes is the number of NHSiH₃ groups on the centre", "Si(NHSiH₃)(NH₂)₂–NH₂ with each etchant"], "structures_ang": {"the separate cluster": ["N -0.501 1.489 0.628", "Si 0.413 0.029 0.599", "N 2.025 0.571 0.354", "N 0.536 -1.035 1.945", "N -0.399 -0.903 -0.616", "Si -1.293 -0.331 -1.976", "H -0.137 2.301 1.121", "H -1.515 1.454 0.710", "H 2.795 -0.093 0.399", "H 2.219 1.297 -0.332", "H -0.263 -1.604 2.216", "H 1.068 -0.753 2.766", "H -0.229 -1.908 -0.598", "H -1.598 -1.494 -2.849", "H -0.539 0.672 -2.774", "H -2.581 0.309 -1.592"], "the reactants' complex": ["N -1.043 -1.743 -0.064", "Si 0.303 -1.169 0.874", "N 1.727 -2.096 1.102", "N 0.838 0.229 0.011", "Si 2.312 1.104 0.249", "N -0.393 -0.864 2.427", "O -1.683 1.633 -0.556", "O -2.673 0.546 -0.569", "O 0.788 -0.378 -2.876", "O -1.010 1.729 -3.039", "O -1.346 1.907 2.077", "H -0.844 -1.982 -1.036", "H -1.610 -2.488 0.343", "H 1.722 -2.893 1.737", "H 2.367 -2.259 0.328", "H 0.032 0.825 -0.259", "H 2.596 1.418 1.677", "H 3.475 0.339 -0.269", "H 2.212 2.384 -0.496", "H 0.207 -0.911 3.250", "H -1.305 -1.265 2.643", "H -2.129 -0.263 -0.376", "H 0.134 0.341 -3.046", "H 0.919 -0.313 -1.906", "H -1.302 1.715 -2.054", "H -1.819 1.576 -3.550", "H -1.482 1.863 1.084", "H -0.994 1.015 2.294"], "saddle 1": ["N -1.807 -0.532 -0.001", "Si -0.531 0.407 -0.749", "N -1.448 1.873 -1.047", "N 0.748 0.910 0.309", "Si 0.904 2.459 1.039", "N -0.044 -0.059 -2.362", "O 0.652 -1.666 -0.354", "O 0.097 -2.598 -1.333", "O 3.095 -1.295 -1.196", "O -1.697 -0.297 2.743", "O 0.225 -2.390 2.167", "H -1.680 -1.541 -0.023", "H -2.740 -0.312 -0.349", "H -2.057 2.245 -0.321", "H -1.008 2.641 -1.549", "H 1.428 0.213 0.604", "H -0.264 2.839 1.882", "H 1.092 3.562 0.058", "H 2.103 2.423 1.919", "H 0.957 -0.140 -2.536", "H -0.477 0.464 -3.122", "H -0.144 -1.947 -2.039", "H 3.493 -2.174 -1.270", "H 2.152 -1.462 -0.861", "H -1.768 -0.294 1.740", "H -1.249 0.533 2.964", "H 0.363 -2.158 1.201", "H -0.393 -1.704 2.488"], "intermediate 1": ["N -0.148 -1.396 0.522", "Si -0.429 0.314 0.117", "N 0.626 1.167 -1.012", "N -1.562 1.208 1.138", "Si -1.463 1.390 2.839", "N -1.611 -0.119 -1.224", "O 0.891 0.571 1.492", "O 1.549 1.865 1.509", "O 2.067 -2.642 -0.510", "O -0.338 -1.493 -3.235", "O 2.291 -0.596 -2.384", "H -0.925 -2.012 0.282", "H 0.093 -1.570 1.498", "H 1.225 1.874 -0.589", "H 0.164 1.569 -1.826", "H -2.488 1.360 0.740", "H -2.747 1.980 3.313", "H -1.262 0.125 3.600", "H -0.393 2.329 3.292", "H -2.416 -0.656 -0.895", "H -2.003 0.699 -1.695", "H 1.031 2.361 2.171", "H 1.252 -2.168 -0.141", "H 2.720 -2.605 0.205", "H -0.824 -1.007 -2.492", "H 0.599 -1.253 -3.085", "H 2.364 -1.356 -1.763", "H 1.736 0.060 -1.868"], "saddle 2": ["N 0.880 -1.884 -0.052", "Si 0.216 -0.352 0.515", "N 0.526 0.237 2.156", "N -0.875 0.603 -0.483", "Si -2.591 0.681 -0.498", "N 1.711 0.582 -0.195", "O -1.339 -1.180 1.044", "O -1.195 -2.079 2.174", "O 1.859 0.635 -2.713", "O 0.562 -1.747 -2.881", "O -0.495 2.821 2.131", "H 0.485 -2.733 0.347", "H 1.894 -1.981 -0.088", "H 1.503 0.391 2.405", "H 0.080 -0.281 2.911", "H -0.430 1.149 -1.218", "H -3.192 1.056 0.809", "H -3.290 -0.548 -0.967", "H -2.958 1.758 -1.464", "H 1.703 1.561 0.104", "H 2.602 0.208 0.142", "H -1.393 -2.944 1.777", "H 1.780 0.616 -1.493", "H 1.335 1.397 -3.001", "H 1.009 -0.860 -2.948", "H 0.581 -1.899 -1.901", "H -0.829 2.906 1.226", "H -0.139 1.883 2.162"], "intermediate 2": ["N 1.014 -1.387 1.626", "Si 0.483 -0.638 0.151", "N 1.273 0.815 -0.464", "N -0.622 -1.476 -0.918", "Si -2.296 -1.131 -1.118", "N 2.013 -1.714 -0.791", "O -0.587 1.420 1.585", "O -0.892 0.197 0.833", "O -0.108 1.958 -2.533", "O -0.479 0.685 4.044", "O -1.373 3.186 -0.201", "H 0.642 -1.023 2.499", "H 1.955 -1.749 1.758", "H 2.277 0.787 -0.635", "H 1.075 1.600 0.162", "H -0.291 -2.277 -1.450", "H -2.585 0.249 -1.588", "H -3.156 -1.387 0.070", "H -2.785 -2.054 -2.186", "H 2.940 -1.498 -0.412", "H -1.068 2.524 0.501", "H 0.462 0.572 4.243", "H 0.423 1.458 -1.835", "H -0.746 1.312 -2.872", "H 2.054 -1.513 -1.794", "H -0.507 0.976 3.058", "H -1.006 2.836 -1.038", "H 1.891 -2.727 -0.698"], "saddle 3": ["N 0.959 -1.306 1.632", "Si 0.288 -0.510 0.260", "N 1.192 0.781 -0.499", "N -0.658 -1.471 -0.827", "Si -2.299 -1.240 -1.296", "N 2.196 -1.924 -0.877", "O -0.605 1.525 1.679", "O -1.027 0.338 0.915", "O -0.275 2.046 -2.456", "O -0.468 0.729 4.138", "O -1.277 3.379 -0.077", "H 0.679 -0.942 2.541", "H 1.931 -1.601 1.646", "H 2.140 0.565 -0.799", "H 1.230 1.598 0.115", "H -0.221 -2.311 -1.200", "H -2.543 0.107 -1.878", "H -3.287 -1.417 -0.196", "H -2.607 -2.254 -2.339", "H 3.131 -1.702 -0.526", "H -1.016 2.687 0.608", "H 0.475 0.614 4.322", "H 0.273 1.512 -1.803", "H -1.011 1.462 -2.696", "H 2.223 -1.776 -1.889", "H -0.509 1.040 3.165", "H -0.980 3.000 -0.929", "H 2.066 -2.928 -0.734"], "the products' complex": ["N 0.141 1.614 -1.646", "Si -0.446 0.682 -0.348", "N 0.374 1.011 1.140", "N -2.131 0.975 -0.174", "Si -3.008 1.382 1.260", "N 2.861 -0.795 -1.803", "O -0.101 -0.892 -0.778", "O -0.425 -1.759 0.380", "O 3.143 0.310 0.730", "O -2.879 -2.453 -0.155", "O 1.942 -2.244 1.471", "H 1.118 1.621 -1.925", "H -0.357 2.436 -1.975", "H 0.363 1.977 1.467", "H 0.190 0.386 1.924", "H -2.704 0.838 -1.008", "H -2.555 2.672 1.845", "H -2.869 0.355 2.326", "H -4.442 1.500 0.897", "H 3.375 -1.662 -1.969", "H 1.870 -1.039 -1.707", "H -3.327 -1.628 -0.393", "H 3.128 -0.034 -0.209", "H 2.220 0.633 0.876", "H 2.955 -0.228 -2.648", "H -1.926 -2.172 0.059", "H 1.044 -2.062 1.056", "H 2.448 -1.423 1.307"]}, "run_times": ["search by a learned potential (OrbMol-v2) plus a model of solvation (28 atoms): 668 s on 32 vCPUs (Intel Xeon).", "convergence of saddles, with the descents to their ends, by B3LYP-D4 in C-PCM water, in PySCF, 4 runs (28 atoms): 575 to 987 s each on 8 vCPUs (AMD EPYC, Intel Xeon).", "relaxation of the lowest candidates by B3LYP-D4 in C-PCM water, in PySCF, 5 runs (28 atoms): 68 to 550 s each on 8 vCPUs (AMD EPYC, Intel Xeon).", "vibrations by B3LYP-D4 in C-PCM water, in PySCF, 9 runs (16 to 28 atoms): 174 to 1,563 s each on 16 vCPUs (AMD EPYC, Intel Xeon).", "def2-TZVPD single points in PySCF, in four functionals in SMD water, and in ωB97M-V also in C-PCM and a vacuum, 13 runs (4 to 28 atoms): 14 to 1,425 s each on 4 vCPUs (AMD EPYC, Intel Xeon).", "search by a learned potential (OrbMol-v2) plus a model of solvation, 3 runs (12 to 16 atoms): 177 to 329 s each on 16 vCPUs (AMD EPYC).", "relaxation of the lowest candidates by B3LYP-D4 in C-PCM water, in PySCF, 5 runs (4 to 16 atoms): 19 to 268 s each on 4 vCPUs (AMD EPYC, Intel Xeon).", "vibrations by B3LYP-D4 in C-PCM water, in PySCF, 3 runs (4 to 12 atoms): 12 to 170 s each on 4 vCPUs (AMD EPYC).", "search by a learned potential (OrbMol-v2) plus a model of solvation, 2 runs (4 atoms): 14 to 60 s each on 4 vCPUs (AMD EPYC)."]}